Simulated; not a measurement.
{"formula": "Ca4BiSbN", "space_group": "I4mm", "property": "plasma frequency and Fermi velocity", "method": {"name": "r²SCAN+rVV10", "program": "The DFT code and BoltzTraP2 26.3.1", "known_error": "In our tests on 28 metals, its plasma frequencies missed the measured ones by 13% in the median and were mostly too high, most of all in the magnets Fe and FeSn, at 1.7 and 2.6 times the measured."}, "notes": ["BoltzTraP2 interpolated the bands from 108 irreducible k-points. The sums over the Fermi surface are at 300 K, without spin–orbit coupling. The plasma frequency is Drude's, unscreened. All electrons are taken to have one mean free path λ, which isn't calculated. Correlations that make electrons heavier are left out."], "structure": {"cell": {"a": 4.78, "c": 16.049}, "sites": [["Ca", "2a", 0, 0, 0], ["Ca", "2a", 0, 0, 0.3137], ["Ca", "4b", 0, 0.5, 0.1546], ["Bi", "2a", 0, 0, 0.7987], ["Sb", "2a", 0, 0, 0.5151], ["N", "2a", 0, 0, 0.157]], "relaxed_in": "r²SCAN+rVV10", "starting_structure": "a calculated one from the Open Quantum Materials Database"}, "values": {"plasma_frequency_eV": 2.47, "rms_fermi_velocity_1e5_m_per_s": 3.91, "resistivity_times_mean_free_path_1e-16_ohm_m2": 33.3, "lowest_plasma_frequency_eV": 2.07, "highest_plasma_frequency_eV": 2.64, "resistivity_times_mean_free_path_along_best_axis_1e-16_ohm_m2": 29.1, "resistivity_times_mean_free_path_along_worst_axis_1e-16_ohm_m2": 46.8}, "ground_state": {"method": "r²SCAN+rVV10", "program": "dft", "energy_above_hull_meV_per_atom": 64, "magnetic_order": "none"}, "notes_on_the_results": {"notes": ["The plasma frequency is 2.64 eV in the ab plane and 2.07 along c, with a root mean square of 2.47. On their own k-mesh, these sums have 0.40 states per eV and atom at the Fermi level.", "The resistivity times λ is 29.1 × 10⁻¹⁶ Ω m² in the ab plane and 46.8 along c, with a harmonic mean of 33.3."]}, "run_times": {"this_property": ["r²SCAN+rVV10 single point with band energies (7 atoms, 243 k-points, bands at 46 k-points): 19 s on 4 vCPUs (Intel Xeon).", "r²SCAN+rVV10 single point with band energies, 2 runs (7 atoms, 243 k-points): 11 s (bands at 108 k-points) and 24 s (bands at 320 k-points) on 16 vCPUs (AMD EPYC).", "BoltzTraP2, band interpolation and Boltzmann transport, 2 runs (7 atoms, 5 bands): 2 s (46 irreducible k-points) and 4 s (108 irreducible k-points) on 4 vCPUs (AMD EPYC).", "Together these used 11 vCPU-minutes."]}}